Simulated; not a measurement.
{"formula": "MgHfRh2", "space_group": "Fm-3m", "property": "shifts of the vibrations at Γ with pressure", "method": {"name": "harmonic modes at Γ, from force constants by perturbation theory in r²SCAN, in cells with 2% less and more volume, with the shape and atoms relaxed", "program": "The DFT code, with our own scripts for the modes and their slopes", "known_error": "In our only test on a metal, Sb, the slope was nearly twice the measured one, while in 14 insulators without moments, half of 62 measured slopes, all under 10 cm⁻¹ per GPa, were met within 0.4."}, "notes": ["A Grüneisen parameter is −d ln ν/d ln V, and a slope is that times the frequency over the bulk modulus, both at zero pressure and 0 K.", "In our tests, two codes' Grüneisen parameters differed by up to 0.15 for lines above 170 cm⁻¹, and mostly by up to 0.4 for those from 90 to 150, and none under 90 was compared. For a line near 90 cm⁻¹ that pressure softens fast, they were −5.9 and −4.4.", "In our tests on 20 non-magnetic metals in r²SCAN, 1.5 times the k-points along each axis changed the highest line's Grüneisen parameter by 3% or less in 18, and by 10 and 14% in the other two.", "The k-points can move a metal's low modes far: in our tests a denser mesh raised one by half in one metal, and made a large imaginary one real in another.", "The values leave out spin–orbit coupling."], "caution": "Some of these results are doubtful; see the notes after them.", "structure": {"cell": {"a": 6.329}, "sites": [["Mg", "4a", 0, 0, 0], ["Hf", "4b", 0.5, 0.5, 0.5], ["Rh", "8c", 0.25, 0.25, 0.25]], "relaxed_in": "r²SCAN", "starting_structure": "a calculated one from the Open Quantum Materials Database"}, "values": {"highest_mode_slope_cm-1_per_GPa": 2.8, "highest_mode_gruneisen_parameter": 1.58, "least_gruneisen_parameter_of_modes_from_50_cm-1": 1.58, "modes": [{"frequency_cm-1": 164, "symmetry": "T1u", "allowed_in": "infrared", "gruneisen_parameter": 2.0, "slope_cm-1_per_GPa": 1.9, "kinetic_energy_and_motion": "Hf 54%, Rh 45%"}, {"frequency_cm-1": 182, "symmetry": "T2g", "allowed_in": "Raman", "gruneisen_parameter": 2.0, "slope_cm-1_per_GPa": 2.1, "kinetic_energy_and_motion": "Rh 100%"}, {"frequency_cm-1": 299, "symmetry": "T1u", "allowed_in": "infrared", "gruneisen_parameter": 1.58, "slope_cm-1_per_GPa": 2.8, "kinetic_energy_and_motion": "Mg 94%"}], "bulk_modulus_GPa": 171}, "ground_state": {"method": "r²SCAN", "program": "dft", "energy_above_hull_meV_per_atom": 0, "magnetic_order": "none"}, "notes_on_the_results": {"notes": ["If it's really a metal, free electrons largely hide the infrared lines.", "A separate calculation of its harmonic spectrum, by frozen waves, found no imaginary mode at its own wavevectors."]}, "run_times": {"this_property": ["r²SCAN relaxation in a fixed cell, 3 runs (4 atoms, 15×15×15 k-mesh, 1 step): 14 to 17 s each on 4 vCPUs (Intel Xeon), summing to 47 s.", "r²SCAN DFPT Γ-point phonons with their ground state, 3 runs (4 atoms, 15×15×15 k-mesh): 2.8 to 4.8 min each on 16 vCPUs (Intel Xeon), summing to 12 min.", "Together these used 3.3 vCPU-hours."]}}